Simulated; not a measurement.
{"formula": "Ta14V", "space_group": "P4_2/mnm", "property": "plasma frequency and Fermi velocity", "method": {"name": "r²SCAN", "program": "The DFT code and BoltzTraP2 26.3.1", "known_error": "In our tests on 28 metals, its plasma frequencies missed the measured ones by 13% in the median and were mostly too high, most of all in the magnets Fe and FeSn, at 1.7 and 2.6 times the measured."}, "notes": ["BoltzTraP2 interpolated the bands from 690 irreducible k-points. The sums over the Fermi surface are at 300 K, without spin–orbit coupling. The plasma frequency is Drude's, unscreened. All electrons are taken to have one mean free path λ, which isn't calculated. Correlations that make electrons heavier are left out."], "values": {"plasma_frequency_eV": 1.75, "rms_fermi_velocity_1e5_m_per_s": 1.65, "resistivity_times_mean_free_path_1e-16_ohm_m2": 30.5, "lowest_plasma_frequency_eV": 1.74, "highest_plasma_frequency_eV": 1.76, "resistivity_times_mean_free_path_along_best_axis_1e-16_ohm_m2": 29.9, "resistivity_times_mean_free_path_along_worst_axis_1e-16_ohm_m2": 31.6}, "structure": {"cell": {"a": 10.128, "c": 5.288}, "sites": [["Ta", "4f", 0.3965, 0.3965, 0], ["Ta", "8i", 0.0669, 0.7427, 0], ["Ta", "8i", 0.1285, 0.4651, 0], ["Ta", "8j", 0.1789, 0.1789, 0.2509], ["V", "2a", 0, 0, 0]], "relaxed_in": "r²SCAN", "starting_structure": "a calculated one from the Open Quantum Materials Database"}, "ground_state": {"method": "r²SCAN", "program": "dft", "energy_above_hull_meV_per_atom": 7, "magnetic_order": "none"}, "notes_on_the_results": {"notes": ["The plasma frequency is 1.76 eV in the ab plane and 1.74 along c, with a root mean square of 1.75. On their own k-mesh, these sums have 0.78 states per eV and atom at the Fermi level.", "The resistivity times λ is 29.9 × 10⁻¹⁶ Ω m² in the ab plane and 31.6 along c, with a harmonic mean of 30.5."]}, "run_times": {"this_property": ["r²SCAN single point with band energies, 10 runs (30 atoms, 80 k-points): from 31 s (bands at 27 k-points) to 4.1 min (bands at 345 k-points) on 16 vCPUs, summing to 18 min.", "BoltzTraP2, band interpolation and Boltzmann transport, 5 runs (30 atoms): from 4 s (18 bands, 54 irreducible k-points) to 12 s (18 bands, 690 irreducible k-points) on 4 vCPUs, summing to 29 s.", "Together these used 4.8 vCPU-hours."]}}